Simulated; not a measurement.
{"formula": "LaPd2Si2", "space_group": "I4/mmm", "property": "optical response and colour of a metal", "method": {"name": "r²SCAN", "program": "dft", "known_error": "In our tests on 21 metals, its reflectance near 633 nm missed the measured one by 4 percentage points in the median, but by 19 to 28 in copper, TiN and AuAl₂, and in an earlier test by 38 in VN."}, "notes": ["The spectrum is that of independent particles, without local fields or spin–orbit coupling. The free electrons' damping isn't calculated, but taken as 0.1 eV. The transitions between bands are smeared by 0.1 eV, and their lifetimes, which would smooth peaks and dips, are left out.", "A reflectance is a flat surface's at normal incidence, and the colour is that of its mirror reflection in daylight. They and ε are means over polarisations. The film is free-standing and has that mean ε, and the sunlight is AM1.5G. The sphere is far smaller than the wavelength, and a value for a range is a mean over photon energy.", "r²SCAN misplaces the f levels of La, so the transitions from or to them are unreliable.", "The lowest plasmon is taken as the first energy at which ε₁ rises through zero with an ε₂ under 2, or under 5 if that zero is sharp. The strongest peak of energy loss can lie far higher. Over 8 eV ε₁ often grazes zero, so the plasmon can be many eV wide, and another zero could have counted. Its energy hasn't been tested against measurement."], "caution": "The crystal's structure or ground state is in some doubt; see the notes after the results.", "values": {"unscreened_plasma_energy_of_free_electrons_eV": 5.23, "least_unscreened_plasma_energy_over_polarisations_eV": 4.57, "polarisation_of_plasmon_and_onset": "along c", "lowest_plasmon_eV": 14.33, "interband_onset_eV": null, "reflectance_percent": {"450 nm": 39, "550 nm": 44, "633 nm": 51, "650 nm": 54}, "permittivity_at_633_nm": {"ε1": -2.9, "ε2": 8.3}, "interband_ε2": {"0.5 eV": 44, "0.75 eV": 38, "1 eV": 25, "1.25 eV": 16, "1.5 eV": 12, "2 eV": 7.9, "3 eV": 7.7, "5 eV": 8.5}, "plasmonic_quality_−ε1/ε2_at_633_nm": 0.35, "colour_CIELAB": {"L*": 73, "a*": 4, "b*": 7, "C*": 8}, "sunlight_absorbed_by_an_opaque_piece_percent": 42, "daylight_through_a_10_nm_film_percent": 44, "width_of_hyperbolic_range_eV": 0.0, "absorption_of_a_small_sphere_in_water_um2_per_um3": {"400 to 700 nm": 26, "700 to 1350 nm": 6.7}, "mean_interband_ε2_from_800_to_2500_nm": 26}, "structure": {"cell": {"a": 4.297, "c": 9.902}, "sites": [["La", "2a", 0, 0, 0], ["Pd", "4d", 0, 0.5, 0.25], ["Si", "4e", 0, 0, 0.3785]], "relaxed_in": "r²SCAN", "starting_structure": "a calculated one from the Materials Project"}, "ground_state": {"method": "r²SCAN", "program": "dft", "energy_above_hull_meV_per_atom": 0, "magnetic_order": "none"}, "notes_on_the_results": {"notes": ["The free electrons' plasma energy is 5.23 eV (4.6 across c and 6.3 along c). The plasmon is given for light polarised along c, where the crystal conducts best. That polarisation's ε₁ first rises through zero at 2.81 eV, but with an ε₂ of 5.5 that is too damped to count as a plasmon. The lowest zero that is sharp, or has little loss, is the plasmon at 14.33 eV.", "Up to 8 eV, the mean ε₂ of the transitions between bands has a local peak of 8.9 at 6.1 eV. For light polarised along c, the ε₂ of the transitions between bands is already over 1 at 0.3 eV, the lowest energy that is looked at, so no onset is given. A clear window, in which it stays under 1 just above the plasmon, is looked for only where the plasmon lies under 5 eV.", "At 633 nm, by axis, ε is −0.31 + 9.5i across c and −8.0 + 5.9i along c. Depending on the polarisation, it reflects 42% across c and 69% along c, a contrast of 27 points.", "The absorption of a small sphere of it in water has no strong, clear peak between 0.5 and 5 eV. The sphere's plasmon needs ε₁ near −3.5 and a small ε₂.", "From 1.98 eV to 2.81 eV, ε₁ is negative for one polarisation and positive for another, and that is the widest of several such stretches. But to count as hyperbolic it has to be larger in size than ε₂ in both, and no such range is 0.05 eV wide. Within that stretch it comes nearest at 2.47 eV, where ε is 2.0 + 11i across c and −1.1 + 5.8i along c.", "The remaining notes are on the crystal's structure and ground state.", "Learned potentials relaxed some other structures of this formula and put them higher, and DFT didn't calculate them, so one may still be lower."]}, "run_times": {"this_property": ["r²SCAN single point with independent-particle optics (5 atoms, 600 k-points, 50 empty bands): 4.7 min on 4 vCPUs (Intel Xeon)."]}}